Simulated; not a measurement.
{"formula": "Cu3AgAu4", "space_group": "Pmma", "property": "Mössbauer parameters", "of": {"nucleus": "197Au"}, "method": {"name": "r²SCAN", "program": "dft", "known_error": "Those of linear gold(I) were 11 to 38% too small, and those of square-planar gold(III) up to 1.9 mm/s off, most of all where the measured one is near zero."}, "notes": ["Spin–orbit coupling is left out, which can move the gradients at and beside Au. In our tests it moved some heavy elements' by next to nothing, and Bi's in Bi₂Se₃ by over half.", "Where the asymmetry is near 1, the signs and Vzz's axis say little."], "caution": "Some of these results are doubtful; see the notes after them.", "structure": {"cell": {"a": 9.146, "b": 5.708, "c": 4.696}, "sites": [["Cu", "2a", 0, 0, 0], ["Cu", "2e", 0.25, 0, 0.3696], ["Cu", "2f", 0.25, 0.5, 0.3803], ["Ag", "2b", 0, 0.5, 0], ["Au", "4h", 0, 0.2426, 0.5], ["Au", "4k", 0.25, 0.243, 0.8793]], "relaxed_in": "r²SCAN", "starting_structure": "a calculated one from the Alexandria database"}, "values": {"sites": {"Au1": {"isomer_shift_mm_per_s": null, "quadrupole_splitting_mm_per_s": 0.71, "Vzz_1e21_V_per_m2": 6.5, "asymmetry": 0.41, "Vzz_axis": "at 51° to its shortest bond (to Cu)"}, "Au2": {"isomer_shift_mm_per_s": null, "quadrupole_splitting_mm_per_s": -0.52, "Vzz_1e21_V_per_m2": -4.33, "asymmetry": 0.89, "Vzz_axis": "towards a neighbouring Au"}}}, "ground_state": {"method": "r²SCAN", "program": "dft", "energy_above_hull_meV_per_atom": 39, "magnetic_order": "none"}, "notes_on_the_results": {"notes": ["The parameters are for atoms at rest. Velocities are for the γ ray of 77.3 keV. The splitting has the sign of eQVzz, for the ground level's tabulated quadrupole moment Q of +547 mb (Stone, IAEA, INDC(NDS)-0833, 2021). A site's number counts its element's sites in the structure's order.", "At Au1 the isomer shift comes out as +1.26 mm/s.", "At Au1, a coarser mesh of k-points changes the quadrupole splitting by 0.05 mm/s.", "At Au2 the isomer shift comes out as +1.21 mm/s.", "At Au2, a coarser mesh of k-points changes the quadrupole splitting by 0.05 mm/s.", "By Löwdin's projections in the DFT code, Au1's d orbitals hold 9.77 electrons, and dxy + dx²−y² − (dxz + dyz)/2 − dz² is −0.01, with z along the axis of Vzz; Au2's d orbitals hold 9.77 electrons, and dxy + dx²−y² − (dxz + dyz)/2 − dz² is +0.01, with z along the axis of Vzz. These counts move charge from anions to cations, so they compare only between sites with like neighbours, and to about 0.03 electron. A positive imbalance makes Vzz more positive, but uneven p orbitals, which aren't counted, often outweigh it.", "The isomer shift is against a source in Pt, from the density at the nucleus by a straight line that is fitted to the measured shifts of 12 sites. It misses those by nearly a fifth of their range, so the shift isn't given as a value."]}, "run_times": {"this_property": ["r²SCAN single point with electric field gradients (16 atoms, 720 k-points): 4.5 min on 4 vCPUs (Intel Xeon).", "r²SCAN single point with electric field gradients on a coarser k-mesh as a check (16 atoms, 378 k-points): 2.4 min on 4 vCPUs (Intel Xeon).", "r²SCAN single point (16 atoms, 378 k-points): 34 s on 16 vCPUs (Intel Xeon).", "Together these used 37 vCPU-minutes."]}}